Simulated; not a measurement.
{"material": "perovskite LaGaO₃, stress-free", "wanted": "its permittivity, soft modes and gap, as a capacitor's dielectric", "series": ["perovskite LaMO₃, stress-free: M changes", "perovskite AGaO₃, stress-free: A changes"], "method": "Plane-wave PAW DFT in VASP 6.6.1 (a patched build, r10), at 0 K and without spin, in a neutral periodic cell, La₄Ga₄O₁₂. It has a cutoff of 600 eV, mostly the GW potentials, a correction for Pulay stress, and 16 k-points, moved a quarter of a step off Γ. The learned potential PET-MAD searched for distortions from 34 shaken starts, and PBEsol relaxed its lowest 2 minima and went on from the lowest. Each functional relaxed the atoms and the lattice itself, and went on downhill wherever a vibration at Γ was unstable, alone or with a strain, whose stiffness was taken from the learned potential. So only distortions with this cell's period were tried. Force constants are by central differences: along all 57 directions in PBEsol, and along the soft and polar ones (10 in r²SCAN+rVV10 and 10 in the LDA) in the others, with PBEsol's between the rest. Optical permittivities and Born charges are by perturbation theory, which VASP doesn't have for meta-GGAs. So each permittivity that is labelled r²SCAN+rVV10 has that functional's structure and forces, but PBEsol's optical part and Born charges on that structure. For fields of 1 MV/cm, the atoms are relaxed at fixed strain under the field's forces on their zero-field Born charges, with the symmetry that the field leaves. Gaps are on a finer mesh through Γ. A hybrid's is for the r²SCAN+rVV10 structure, as PBEsol's gap there plus the hybrid's change from it on a coarse mesh. The dielectric-dependent hybrid is PBE0 with its share of exact exchange set to 1 over PBEsol's mean optical permittivity there. In r²SCAN+rVV10 the force on an atom of Ga has a numerical ripple as it crosses the real-space grid. That was measured by sliding the whole crystal rigidly, at one k-point, and taken off the force constants, though some of it remains in the structure and in the values in a field. ", "definitions": "Permittivities are relative and at fixed strain, for one domain with classical ions at 0 K, and have no part from moving walls, hopping defects or carriers. a, b and c are the conventional axes of the ideal perovskite structure, as this cell deforms them. Where it shears them, values along a, b and c are along the three perpendicular directions that lie nearest to them. A mean is a third of the trace. A numerical range is for every force constant being 0.1 eV/Å² stiffer or softer, and a permittivity is given as over a value where a direction that carries a dipole is too flat to resolve. The permittivity between two fields is the change in electric displacement over the change in field, each applied to the relaxed cell. An axis's soft mode is the lowest transverse vibration that gives at least a tenth of the ions' permittivity along it, or else the one that gives most. Where several give about a tenth, a slight change in the forces can change which that is. A negative frequency is an imaginary one. A polar distortion is one that allows a polarisation which the ions on their ideal sites wouldn't, and may be only a dopant's off-centring. Shifts are from the nearest ideal sites, less the anions' mean shift. Their polarisation has no part from the electrons, and includes that of the atoms that move around a dopant or vacancy, which isn't ferroelectricity. Space groups hold within 0.012 Å, and coordinations are Hoppe's effective ones. A cell's framework is the bonds of the cations on Ga's sites, up to 1.3 times each one's mean length. The cell counts as its phase while it keeps most of the ideal framework's bonds, gains few others, and keeps roughly its shape, so it may be tilted, distorted, or rebuilt around a dopant.", "known_errors": ["Against measurements, where the first method is judged by marks that were set beforehand. In these checks alone, a cell with any polar distortion counts as having a 1/ε of 0, since none of the measured crystals is ferroelectric.", "1/ε of zirconates, hafnates, scandates and like perovskites at room temperature, in r²SCAN+rVV10, PBEsol and the LDA: 22 values are off by a mean 10%, 13% and 11%, or with signs −2.5%, −8% and −2.3% (mark 20%). That passes.", "1/ε between undoped oxides or their axes, in r²SCAN+rVV10, PBEsol and the LDA: 20 changes are off by 23%, 24% and 26% of their mean size (mark 50%); the sign is right in 20, 20 and 20 of 20 (mark 80%). That passes. Scored again afterwards, with each polar cell's own permittivity: 20 changes are off by 24%, 26% and 26% of their mean size; the sign is right in 20, 19 and 20 of 20.", "The permittivity in a field has no check against measurements for such oxides.", "Undoped oxides' soft modes at room temperature, in r²SCAN+rVV10, PBEsol and the LDA: 11 values are off by a mean 17%, 27% and 15%, or with signs −14%, −27% and −9% (mark 15%). That misses.", "Undoped oxides' lattice constants at room temperature, in r²SCAN+rVV10, PBEsol and the LDA: 12 values are off by a mean 0.2%, 0.3% and 1.2%, or with signs −0.2%, −0.3% and −1.2% (mark 0.5%). That passes.", "Undoped oxides' optical permittivity, which for the first method is PBEsol's on its structure, in r²SCAN+rVV10, PBEsol and the LDA: 7 values are off by a mean 15%, 16% and 15%, or with signs 15%, 16% and 15% (mark 10%). That misses.", "Undoped oxides' gaps, mostly optical ones, in HSE06, the dielectric-dependent hybrid, r²SCAN+rVV10, PBEsol and the LDA: 18 values are off by a mean 8%, 6%, 29%, 42% and 40%, or with signs −2.6%, 3.0%, −29%, −42% and −40% (mark 10%); 11 changes are off by 38%, 20%, 38%, 48% and 43% of their mean size (mark 50%); the sign is right in 10, 11, 10, 9 and 10 of 11 (mark 80%). That passes.", "A ferroelectric cell's permittivity is that of one frozen domain. So a dopant or strain that makes it more polar can lower it here, and yet raise it at room temperature, by bringing the Curie point nearer. No such permittivity has a check against measurements.", "A finer k-mesh moved a soft mode's force constant by up to 0.1 eV/Å² in rutile, anatase and SrTiO₃, which is about 3% of a permittivity of 100, and 30% of one of 1,000. Equivalent axes can differ by as much. Four cases were repeated whole on finer meshes, which moved their gaps by under 1%.", "In the first 63 repeats in Quantum ESPRESSO, with other potentials, PBEsol's 1/ε differed by a median 3%. Soft crystals differed more: KTaO₃'s permittivity was about 330 here and 2,500 there, and BaO's 109 and 75.", "The learned potential slightly favours polar forms. Of the first 135 cells that were searched again from another seed, two ended lower, by 1 and 4 meV per formula unit. "], "static_permittivity_along_a_b_c": {"r²SCAN+rVV10": [27.4, 27.4, 25.0], "PBEsol": [27.7, 27.7, 25.8], "LDA": [26.6, 26.6, 24.5]}, "mean_static_permittivity": {"r²SCAN+rVV10": 26.6, "PBEsol": 27.1, "LDA": 25.9}, "principal_static_permittivities": {"r²SCAN+rVV10": [24.6, 25.0, 30.2], "PBEsol": [25.6, 25.8, 29.8], "LDA": [24.1, 24.5, 29.2]}, "optical_permittivity_along_a_b_c": {"PBEsol on the r²SCAN+rVV10 structure": [5.13, 5.13, 5.03], "PBEsol": [5.09, 5.09, 5.0], "LDA": [5.06, 5.06, 4.96]}, "along b (the most polarisable axis in PBEsol)": {"static_permittivity's_numerical_range": {"r²SCAN+rVV10": [27.0, 27.8], "PBEsol": [27.3, 28.1], "LDA": [26.3, 27.0]}, "permittivity_between_fields_of_±1_MV_per_cm": {"r²SCAN+rVV10": 27.2, "PBEsol": 27.6, "LDA": 26.6}, "polarisation_gained_in_each_field_uC_per_cm2": {"r²SCAN+rVV10": [2.32, 2.32], "PBEsol": [2.36, 2.36], "LDA": [2.26, 2.26]}, "energy_stored_in_each_field_J_per_cm3": {"r²SCAN+rVV10": [1.15, 1.15], "PBEsol": [1.17, 1.17], "LDA": [1.13, 1.13]}}, "soft_mode_along_a_b_c_per_cm": {"r²SCAN+rVV10": [152, 152, 163], "PBEsol": [154, 154, 157], "LDA": [157, 157, 166]}, "its_share_of_the_ions'_permittivity": {"r²SCAN+rVV10": [0.28, 0.28, 0.38], "PBEsol": [0.23, 0.23, 0.15], "LDA": [0.25, 0.25, 0.33]}, "the_cell's_lowest_and_highest_optical_vibration_per_cm": {"PBEsol": [77, 680]}, "gap_eV": {"r²SCAN+rVV10": 4.38, "PBEsol": 3.65, "LDA": 3.92, "HSE06": 5.5, "dielectric-dependent hybrid": 5.69}, "dielectric-dependent_hybrid's_share_of_exact_exchange": 0.196, "space_group": {"r²SCAN+rVV10": "Pnma", "PBEsol": "Pnma", "LDA": "Pnma"}, "a_b_c_A": {"r²SCAN+rVV10": [3.891, 3.891, 3.883], "PBEsol": [3.891, 3.891, 3.887], "LDA": [3.855, 3.855, 3.846]}, "angles_deg": {"r²SCAN+rVV10": [90.0, 90.0, 89.7], "PBEsol": [90.0, 90.0, 90.0], "LDA": [90.0, 90.0, 89.8]}, "volume_per_formula_unit_A3": {"r²SCAN+rVV10": 58.8, "PBEsol": 58.83, "LDA": 57.16}, "mean_polar_shift_of_Ga_along_a_b_c_A": {"r²SCAN+rVV10": [0.0, 0.0, 0.0], "PBEsol": [0.0, 0.0, 0.0], "LDA": [0.0, 0.0, 0.0]}, "mean_angle_at_the_anions_that_join_octahedra_deg": {"r²SCAN+rVV10": 159.1, "PBEsol": 156.8, "LDA": 158.1}, "what_explains_them_in_r²SCAN+rVV10": {"by_element": {"La": {"mean_bond_A": 2.592, "shortest_bond_A": 2.406, "coordination": 8.6, "largest_shift_A": 0.11, "mean_PBEsol_born_charge_along_a_b_c_e": [4.41, 4.41, 4.14]}, "Ga": {"mean_bond_A": 1.977, "shortest_bond_A": 1.975, "coordination": 6.0, "largest_shift_A": 0.0, "mean_PBEsol_born_charge_along_a_b_c_e": [3.33, 3.33, 3.36]}, "O": {"largest_shift_A": 0.39, "mean_PBEsol_born_charge_along_a_b_c_e": [-2.58, -2.58, -2.5]}}, "framework's_bonds": {"ideal": 24, "lost": 0, "new": 0}, "valence_edge": {"over_the_mean_potential_at_the_oxygen_cores_eV": 121.89, "elements'_shares": {"O": 0.94, "La": 0.05}}, "conduction_edge": {"over_the_mean_potential_at_the_oxygen_cores_eV": 126.27}}, "second_code": {"method": "PBEsol in Quantum ESPRESSO 7.5, with PseudoDojo's norm-conserving potentials at 100 Ry, on VASP's PBEsol structure and k-points. It has its own optical permittivity, Born charges and forces, with the ions free only along VASP's responses to fields. A negative inverse means that this structure is unstable there.", "1000_over_each_principal_static_permittivity": {"VASP": [33.5, 38.8, 39.1], "Quantum ESPRESSO": [33.0, 37.9, 38.5]}, "mean_optical_permittivity": {"VASP": 5.06, "Quantum ESPRESSO": 5.07}, "its_pressure_less_VASP's_GPa": -0.6}, "wholly_in_r²SCAN+rVV10": {"method": "The same structure and force constants, with r²SCAN+rVV10's own optical permittivity and Born charges, from finite fields on a k-mesh of their own. In tests in PBEsol, such meshes made the optical permittivity 2 to 3% too low.", "static_permittivity_along_a_b_c": [26.7, 26.7, 24.3], "optical_permittivity_along_a_b_c": [4.64, 4.64, 4.56]}, "r²SCAN+rVV10_structure": {"cell_A": [[3.901, 3.901, 0.0], [3.882, -3.882, 0.0], [0.0, 0.0, -7.766]], "fractional_positions": {"La": "0.9948 0.9801 0.5000; 0.0052 0.0199 0.0000; 0.5052 0.4801 0.5000; 0.4948 0.5199 0.0000", "Ga": "0.0000 0.5000 0.7500; 0.0000 0.5000 0.2500; 0.5000 0.0000 0.7500; 0.5000 0.0000 0.2500", "O": "0.0699 0.5083 0.5000; 0.9301 0.4917 0.0000; 0.2732 0.2737 0.7874; 0.4301 0.0083 0.5000; 0.2732 0.2737 0.2126; 0.5699 0.9917 0.0000; 0.2268 0.7737 0.7874; 0.2268 0.7737 0.2126; 0.7732 0.2263 0.7126; 0.7268 0.7263 0.7126; 0.7732 0.2263 0.2874; 0.7268 0.7263 0.2874"}}, "run_times": ["a search with the learned potential PET-MAD, 3 runs (10 to 20 atoms): 31 to 95 s each on 16 vCPUs (AMD EPYC).", "PBEsol permittivity and Born charges by perturbation theory in Quantum ESPRESSO (20 atoms): 1,435 s on 16 vCPUs (AMD EPYC).", "PBEsol forces on displaced atoms in Quantum ESPRESSO, 3 runs (20 atoms): 326 to 370 s each on 16 vCPUs (AMD EPYC, Intel Xeon).", "a relaxation with the learned potential PET-MAD (10 atoms): 22 s on 8 vCPUs (AMD EPYC)."]}